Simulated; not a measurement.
{"material": "amorphous Si₀.₅Ti₀.₅O₁.₇₁N₀.₁₉ on 4H-SiC", "family": "amorphous insulators on GaN and silicon carbide", "design": {"channel": "4H-SiC", "host": "Ti", "guest": "Si", "share": 0.5, "nitrogen": 0.1}, "what": "one periodic stack of amorphous Si₀.₅Ti₀.₅O₁.₇₁N₀.₁₉ and 4H-SiC(0001), with two interfaces", "formula": "Ti18C120H24N8O72Si138", "method": "Quenched from the melt with the learned potential PET-MAD, and partly relaxed in r²SCAN with the channel's inner planes held. The barriers use this stack's line-up, HSE06 edges for the channel, and dielectric-dependent PBE0 edges for the vibrating glass. The channel is two mirrored halves, whose backs are capped with hydrogen and face each other across a gap.", "check_against_measurements": {"summary": "Barriers for holes were compared with 18 photoemission values from three groups, mostly of simple oxides on GaN. A change of insulator within one group's values was 0.63 eV off, against 1.03 eV for predicting no change, but among the metal oxides alone it was hardly better than predicting no change. Barriers for electrons failed the same check (1.6 eV off, no better than no change), and oxynitrides, the interface's own dipole and the other properties are unchecked.", "properties": {"barrier for holes": {"bar": "missed, with an error in a change of 0.63 eV, where 0.5 was allowed and predicting no change gives 1.03", "least_change_taken_as_resolved": "0.65 eV"}}, "failed": {"barrier for electrons": "an error in a change of 1.63 eV, against a bar of 0.50 and 1.60 for predicting no change"}}, "known_limit": "Against 12 measured cases on GaN and SiC, ten of this method's conduction edges were within about 0.8 eV, as often high as low. MgO's was about 3 eV too low, and that of an oxide of Al and Ti 1.5 eV too high. So a change in the barrier for electrons between insulators was no better than predicting none.", "caveats": ["By our own rule, a cell is partly crystallised if its cations' strongest Bragg peak is over half a perfect crystal's. Glassy ones have 0.15 to 0.4 of it, and some lie between.", "The hybrid's gaps of these glasses can miss those of real films by about 2 eV either way. Silica's is 9.9 eV against a measured 8.9 (Afanas'ev and Stesmans, 2000), and MgO's barriers on GaN are 2.3 eV for holes and 0.1 for electrons, against a measured 1.2 and 2.8 (Supardan and colleagues, 2019)."], "against_photoemission": "This very pair wasn't compared. In the check's SiO₂ on 4H-SiC, the insulator's conduction edge over the channel's valence edge is 0.13 eV above one group's measured value, and the barrier for holes is 0.88 eV above one group's measured value. Nitrogen moves the valence edge, and this design may miss by another amount.", "quench_ps": 13.8, "partly_crystallised": false, "strongest_bragg_peak_of_the_cations": 0.221, "barriers_ev": {"electrons": 0.679, "holes": 1.766}, "r2scan_gap_at_one_k_point_ev": 1.023, "largest_force_left_ev_angstrom": 0.101, "structure_from_learned_potential": {"lattice_angstrom": [[9.228, 5.328, 0.0], [-9.228, 5.328, 0.0], [0.0, 0.0, 44.821]], "sites_fractional": [["Si", 0.0015, 0.4971, 0.6113], ["Si", 0.1708, 0.8389, 0.6124], ["Si", 0.9961, 0.9984, 0.6112], ["Si", 0.1651, 0.3321, 0.6101], ["Si", 0.3373, 0.6684, 0.6116], ["Si", 0.3327, 0.168, 0.6114], ["Si", 0.4998, 0.4981, 0.612], ["Si", 0.6682, 0.8333, 0.6107], ["Si", 0.5024, 0.9973, 0.6111], ["Si", 0.6658, 0.3304, 0.6109], ["Si", 0.8382, 0.6628, 0.6125], ["Si", 0.8368, 0.1689, 0.6111], ["C", 0.1682, 0.6683, 0.599], ["C", 0.3371, 0.0026, 0.5979], ["C", 0.1648, 0.1649, 0.5973], ["C", 0.3337, 0.4998, 0.5978], ["C", 0.5013, 0.8318, 0.5961], ["C", 0.5004, 0.3332, 0.5972], ["C", 0.6698, 0.6652, 0.599], ["C", 0.8322, 0.0005, 0.597], ["C", 0.6679, 0.165, 0.5977], ["C", 0.8346, 0.497, 0.5975], ["C", 0.0012, 0.833, 0.5981], ["C", 0.001, 0.3332, 0.5959], ["Si", 0.167, 0.6671, 0.5558], ["Si", 0.334, 0.0005, 0.5555], ["Si", 0.1661, 0.1662, 0.5552], ["Si", 0.3335, 0.5001, 0.5553], ["Si", 0.5001, 0.8331, 0.5548], ["Si", 0.4999, 0.3333, 0.5552], ["Si", 0.6673, 0.6662, 0.5558], ["Si", 0.8329, 0.0003, 0.5551], ["Si", 0.6668, 0.1662, 0.5553], ["Si", 0.8335, 0.4995, 0.5553], ["Si", 0.0001, 0.8331, 0.5556], ["Si", 1.0, 0.3332, 0.5546], ["C", 0.1667, 0.5, 0.5413], ["C", 0.3333, 0.8333, 0.5413], ["C", 0.1667, 1.0, 0.5413], ["C", 0.3333, 0.3333, 0.5413], ["C", 0.5, 0.6667, 0.5413], ["C", 0.5, 0.1667, 0.5413], ["C", 0.6667, 0.5, 0.5413], ["C", 0.8333, 0.8333, 0.5413], ["C", 0.6667, 1.0, 0.5413], ["C", 0.8333, 0.3333, 0.5413], ["C", 0.0, 0.6667, 0.5413], ["C", 0.0, 0.1667, 0.5413], ["Si", 0.1667, 0.5, 0.4991], ["Si", 0.3333, 0.8333, 0.4991], ["Si", 0.1667, 1.0, 0.4991], ["Si", 0.3333, 0.3333, 0.4991], ["Si", 0.5, 0.6667, 0.4991], ["Si", 0.5, 0.1667, 0.4991], ["Si", 0.6667, 0.5, 0.4991], ["Si", 0.8333, 0.8333, 0.4991], ["Si", 0.6667, 1.0, 0.4991], ["Si", 0.8333, 0.3333, 0.4991], ["Si", 0.0, 0.6667, 0.4991], ["Si", 0.0, 0.1667, 0.4991], ["C", 0.1667, 0.6667, 0.485], ["C", 0.3333, 0.0, 0.485], ["C", 0.1667, 0.1667, 0.485], ["C", 0.3333, 0.5, 0.485], ["C", 0.5, 0.8333, 0.485], ["C", 0.5, 0.3333, 0.485], ["C", 0.6667, 0.6667, 0.485], ["C", 0.8333, 0.0, 0.485], ["C", 0.6667, 0.1667, 0.485], ["C", 0.8333, 0.5, 0.485], ["C", 0.0, 0.8333, 0.485], ["C", 0.0, 0.3333, 0.485], ["Si", 0.1667, 0.6667, 0.4429], ["Si", 0.3333, 0.0, 0.4429], ["Si", 0.1667, 0.1667, 0.4429], ["Si", 0.3333, 0.5, 0.4429], ["Si", 0.5, 0.8333, 0.4429], ["Si", 0.5, 0.3333, 0.4429], ["Si", 0.6667, 0.6667, 0.4429], ["Si", 0.8333, 0.0, 0.4429], ["Si", 0.6667, 0.1667, 0.4429], ["Si", 0.8333, 0.5, 0.4429], ["Si", 0.0, 0.8333, 0.4429], ["Si", 0.0, 0.3333, 0.4429], ["C", 1.0, 0.5, 0.429], ["C", 0.1667, 0.8333, 0.429], ["C", 0.0, 0.0, 0.429], ["C", 0.1667, 0.3333, 0.429], ["C", 0.3333, 0.6667, 0.429], ["C", 0.3333, 0.1667, 0.429], ["C", 0.5, 0.5, 0.429], ["C", 0.6667, 0.8333, 0.429], ["C", 0.5, 1.0, 0.429], ["C", 0.6667, 0.3333, 0.429], ["C", 0.8333, 0.6667, 0.429], ["C", 0.8333, 0.1667, 0.429], ["Si", 1.0, 0.5, 0.3867], ["Si", 0.1667, 0.8333, 0.3867], ["Si", 0.0, 0.0, 0.3867], ["Si", 0.1667, 0.3333, 0.3867], ["Si", 0.3333, 0.6667, 0.3867], ["Si", 0.3333, 0.1667, 0.3867], ["Si", 0.5, 0.5, 0.3867], ["Si", 0.6667, 0.8333, 0.3867], ["Si", 0.5, 1.0, 0.3867], ["Si", 0.6667, 0.3333, 0.3867], ["Si", 0.8333, 0.6667, 0.3867], ["Si", 0.8333, 0.1667, 0.3867], ["C", 0.1667, 0.6667, 0.3726], ["C", 0.3333, 0.0, 0.3726], ["C", 0.1667, 0.1667, 0.3726], ["C", 0.3333, 0.5, 0.3726], ["C", 0.5, 0.8333, 0.3726], ["C", 0.5, 0.3333, 0.3726], ["C", 0.6667, 0.6667, 0.3726], ["C", 0.8333, 0.0, 0.3726], ["C", 0.6667, 0.1667, 0.3726], ["C", 0.8333, 0.5, 0.3726], ["C", 0.0, 0.8333, 0.3726], ["C", 0.0, 0.3333, 0.3726], ["H", 0.1667, 0.6667, 0.3488], ["H", 0.3333, 0.0, 0.3488], ["H", 0.1667, 0.1667, 0.3488], ["H", 0.3333, 0.5, 0.3488], ["H", 0.5, 0.8333, 0.3488], ["H", 0.5, 0.3333, 0.3488], ["H", 0.6667, 0.6667, 0.3488], ["H", 0.8333, 0.0, 0.3488], ["H", 0.6667, 0.1667, 0.3488], ["H", 0.8333, 0.5, 0.3488], ["H", 0.0, 0.8333, 0.3488], ["H", 0.0, 0.3333, 0.3488], ["Si", 0.0002, 0.5014, 0.996], ["Si", 0.1664, 0.8412, 0.0013], ["Si", 0.0019, 0.0053, 0.0033], ["Si", 0.1713, 0.3378, 0.9972], ["Si", 0.3351, 0.666, 0.002], ["Si", 0.3389, 0.1726, 0.0023], ["Si", 0.5015, 0.5028, 0.0018], ["Si", 0.6645, 0.8365, 0.0006], ["Si", 0.494, 0.9971, 0.0006], ["Si", 0.668, 0.3393, 0.9999], ["Si", 0.8373, 0.6749, 0.0004], ["Si", 0.835, 0.1652, 0.9987], ["C", 0.1657, 0.6689, 0.0121], ["C", 0.3336, 0.0033, 0.0155], ["C", 0.1708, 0.1734, 0.0142], ["C", 0.3333, 0.4997, 0.015], ["C", 0.4982, 0.8344, 0.0153], ["C", 0.5041, 0.3388, 0.0155], ["C", 0.6679, 0.67, 0.0139], ["C", 0.8322, 0.0017, 0.0151], ["C", 0.6666, 0.1678, 0.0119], ["C", 0.8372, 0.5047, 0.0126], ["C", 0.0008, 0.8371, 0.016], ["C", 0.0012, 0.3354, 0.0114], ["Si", 0.1657, 0.6664, 0.0555], ["Si", 0.3332, 0.0003, 0.0569], ["Si", 0.1676, 0.1687, 0.0563], ["Si", 0.3328, 0.4992, 0.0565], ["Si", 0.4998, 0.8336, 0.0567], ["Si", 0.5009, 0.3344, 0.0569], ["Si", 0.667, 0.6674, 0.0562], ["Si", 0.8328, 0.0005, 0.0566], ["Si", 0.6669, 0.1668, 0.0554], ["Si", 0.8346, 0.5008, 0.0554], ["Si", 0.0, 0.8336, 0.0571], ["Si", 0.0004, 0.3339, 0.0549], ["C", 0.1667, 0.5, 0.0701], ["C", 0.3333, 0.8333, 0.0701], ["C", 0.1667, 1.0, 0.0701], ["C", 0.3333, 0.3333, 0.0701], ["C", 0.5, 0.6667, 0.0701], ["C", 0.5, 0.1667, 0.0701], ["C", 0.6667, 0.5, 0.0701], ["C", 0.8333, 0.8333, 0.0701], ["C", 0.6667, 1.0, 0.0701], ["C", 0.8333, 0.3333, 0.0701], ["C", 0.0, 0.6667, 0.0701], ["C", 0.0, 0.1667, 0.0701], ["Si", 0.1667, 0.5, 0.1124], ["Si", 0.3333, 0.8333, 0.1124], ["Si", 0.1667, 1.0, 0.1124], ["Si", 0.3333, 0.3333, 0.1124], ["Si", 0.5, 0.6667, 0.1124], ["Si", 0.5, 0.1667, 0.1124], ["Si", 0.6667, 0.5, 0.1124], ["Si", 0.8333, 0.8333, 0.1124], ["Si", 0.6667, 1.0, 0.1124], ["Si", 0.8333, 0.3333, 0.1124], ["Si", 0.0, 0.6667, 0.1124], ["Si", 0.0, 0.1667, 0.1124], ["C", 0.1667, 0.6667, 0.1264], ["C", 0.3333, 0.0, 0.1264], ["C", 0.1667, 0.1667, 0.1264], ["C", 0.3333, 0.5, 0.1264], ["C", 0.5, 0.8333, 0.1264], ["C", 0.5, 0.3333, 0.1264], ["C", 0.6667, 0.6667, 0.1264], ["C", 0.8333, 0.0, 0.1264], ["C", 0.6667, 0.1667, 0.1264], ["C", 0.8333, 0.5, 0.1264], ["C", 0.0, 0.8333, 0.1264], ["C", 0.0, 0.3333, 0.1264], ["Si", 0.1667, 0.6667, 0.1685], ["Si", 0.3333, 0.0, 0.1685], ["Si", 0.1667, 0.1667, 0.1685], ["Si", 0.3333, 0.5, 0.1685], ["Si", 0.5, 0.8333, 0.1685], ["Si", 0.5, 0.3333, 0.1685], ["Si", 0.6667, 0.6667, 0.1685], ["Si", 0.8333, 0.0, 0.1685], ["Si", 0.6667, 0.1667, 0.1685], ["Si", 0.8333, 0.5, 0.1685], ["Si", 0.0, 0.8333, 0.1685], ["Si", 0.0, 0.3333, 0.1685], ["C", 1.0, 0.5, 0.1825], ["C", 0.1667, 0.8333, 0.1825], ["C", 0.0, 0.0, 0.1825], ["C", 0.1667, 0.3333, 0.1825], ["C", 0.3333, 0.6667, 0.1825], ["C", 0.3333, 0.1667, 0.1825], ["C", 0.5, 0.5, 0.1825], ["C", 0.6667, 0.8333, 0.1825], ["C", 0.5, 1.0, 0.1825], ["C", 0.6667, 0.3333, 0.1825], ["C", 0.8333, 0.6667, 0.1825], ["C", 0.8333, 0.1667, 0.1825], ["Si", 1.0, 0.5, 0.2247], ["Si", 0.1667, 0.8333, 0.2247], ["Si", 0.0, 0.0, 0.2247], ["Si", 0.1667, 0.3333, 0.2247], ["Si", 0.3333, 0.6667, 0.2247], ["Si", 0.3333, 0.1667, 0.2247], ["Si", 0.5, 0.5, 0.2247], ["Si", 0.6667, 0.8333, 0.2247], ["Si", 0.5, 1.0, 0.2247], ["Si", 0.6667, 0.3333, 0.2247], ["Si", 0.8333, 0.6667, 0.2247], ["Si", 0.8333, 0.1667, 0.2247], ["C", 0.1667, 0.6667, 0.2388], ["C", 0.3333, 0.0, 0.2388], ["C", 0.1667, 0.1667, 0.2388], ["C", 0.3333, 0.5, 0.2388], ["C", 0.5, 0.8333, 0.2388], ["C", 0.5, 0.3333, 0.2388], ["C", 0.6667, 0.6667, 0.2388], ["C", 0.8333, 0.0, 0.2388], ["C", 0.6667, 0.1667, 0.2388], ["C", 0.8333, 0.5, 0.2388], ["C", 0.0, 0.8333, 0.2388], ["C", 0.0, 0.3333, 0.2388], ["H", 0.1667, 0.6667, 0.2626], ["H", 0.3333, 0.0, 0.2626], ["H", 0.1667, 0.1667, 0.2626], ["H", 0.3333, 0.5, 0.2626], ["H", 0.5, 0.8333, 0.2626], ["H", 0.5, 0.3333, 0.2626], ["H", 0.6667, 0.6667, 0.2626], ["H", 0.8333, 0.0, 0.2626], ["H", 0.6667, 0.1667, 0.2626], ["H", 0.8333, 0.5, 0.2626], ["H", 0.0, 0.8333, 0.2626], ["H", 0.0, 0.3333, 0.2626], ["O", 0.6417, 0.4743, 0.9071], ["O", 0.8871, 0.03, 0.7164], ["O", 0.5096, 0.1624, 0.8037], ["Ti", 0.1482, 0.3688, 0.7275], ["Si", 0.8224, 0.9275, 0.8855], ["Ti", 0.0005, 0.8624, 0.9436], ["N", 0.512, 0.7137, 0.7694], ["O", 0.7212, 0.2949, 0.8413], ["Ti", 0.4959, 0.9772, 0.7161], ["O", 0.0054, 0.4757, 0.6478], ["O", 0.5168, 0.8063, 0.8707], ["O", 0.0226, 0.5188, 0.8359], ["Si", 0.0912, 0.5573, 0.7696], ["Si", 0.6324, 0.8214, 0.7933], ["N", 0.2193, 0.5667, 0.795], ["O", 0.3507, 0.6523, 0.9657], ["O", 0.6553, 0.8354, 0.6475], ["Ti", 0.8922, 0.3566, 0.8163], ["O", 0.3283, 0.428, 0.7581], ["O", 0.3685, 0.183, 0.9664], ["O", 0.5658, 0.8981, 0.8155], ["O", 0.6445, 0.9794, 0.9186], ["O", 0.797, 0.4859, 0.699], ["N", 0.6526, 0.8512, 0.9631], ["Si", 0.0064, 0.3336, 0.662], ["O", 0.9343, 0.4101, 0.777], ["O", 0.1816, 0.0558, 0.9246], ["Si", 0.3591, 0.5068, 0.945], ["Si", 0.1959, 0.5693, 0.8319], ["Si", 0.4007, 0.0674, 0.7769], ["O", 0.6594, 0.3199, 0.647], ["O", 0.9704, 0.9915, 0.6469], ["O", 0.2694, 0.3631, 0.7013], ["O", 0.8266, 0.7533, 0.6967], ["N", 0.1982, 0.3575, 0.9589], ["O", 0.8381, 0.1479, 0.9617], ["Ti", 0.4834, 0.8264, 0.9368], ["Ti", 0.6522, 0.3115, 0.6872], ["Si", 0.0819, 0.8379, 0.7836], ["N", 0.1535, 0.1812, 0.8726], ["O", 0.6613, 0.3565, 0.9638], ["O", 0.3567, 0.3648, 0.9191], ["Ti", 0.7086, 0.438, 0.8733], ["O", 0.7075, 0.7546, 0.8176], ["Si", 0.7684, 0.9968, 0.9425], ["N", 0.4309, 0.6407, 0.918], ["O", 0.7895, 0.5995, 0.8505], ["O", 0.7802, 0.9575, 0.7783], ["O", 0.0019, 0.0119, 0.9674], ["O", 0.3178, 0.8685, 0.9157], ["N", 0.0044, 0.8321, 0.8171], ["O", 0.5236, 0.8397, 0.6968], ["O", 0.3536, 0.1782, 0.7623], ["Ti", 0.9278, 0.9417, 0.6862], ["O", 0.0489, 0.711, 0.6935], ["O", 0.4837, 0.0246, 0.8534], ["O", 0.3227, 0.9331, 0.7011], ["Ti", 0.0259, 0.2446, 0.8654], ["O", 0.8888, 0.9765, 0.9203], ["O", 0.492, 0.3128, 0.698], ["O", 0.1939, 0.8992, 0.8677], ["O", 0.8541, 0.649, 0.6483], ["O", 0.2562, 0.9286, 0.7899], ["Ti", 0.0012, 0.4619, 0.9176], ["O", 0.0278, 0.9186, 0.7604], ["Si", 0.5448, 0.1824, 0.8385], ["Ti", 0.1209, 0.9938, 0.8456], ["Ti", 0.5321, 0.3512, 0.9361], ["Si", 0.5104, 0.8315, 0.6612], ["O", 0.8617, 0.1919, 0.6478], ["O", 0.4799, 0.5304, 0.866], ["O", 0.323, 0.1791, 0.6476], ["O", 0.2086, 0.4413, 0.8509], ["Ti", 0.3715, 0.3329, 0.6731], ["Ti", 0.2711, 0.2658, 0.7815], ["O", 0.1304, 0.6196, 0.8961], ["O", 0.0835, 0.2125, 0.7606], ["O", 0.4852, 0.486, 0.6484], ["O", 0.8422, 0.4134, 0.8963], ["Si", 0.1676, 0.7885, 0.8953], ["O", 0.15, 0.3319, 0.6471], ["O", 0.9159, 0.8861, 0.8616], ["O", 0.3879, 0.4, 0.8116], ["O", 0.6989, 0.7614, 0.8918], ["O", 0.4987, 0.2876, 0.857], ["O", 0.1096, 0.9798, 0.6941], ["O", 0.4586, 0.9714, 0.9644], ["O", 0.4832, 0.1804, 0.9174], ["Si", 0.3439, 0.5882, 0.7668], ["O", 0.0089, 0.3328, 0.6975], ["O", 0.0494, 0.6844, 0.77], ["O", 0.4939, 0.4983, 0.9643], ["O", 0.3643, 0.6894, 0.6481], ["O", 0.1844, 0.8616, 0.6482], ["Si", 0.4642, 0.8677, 0.8439], ["O", 0.8589, 0.7072, 0.9643], ["Ti", 0.3466, 0.3582, 0.8492], ["Si", 0.8419, 0.7549, 0.8339], ["Si", 0.1714, 0.8739, 0.684], ["O", 0.9979, 0.4969, 0.9589], ["O", 0.0226, 0.773, 0.9115], ["Si", 0.8801, 0.6438, 0.6842], ["O", 0.0456, 0.3156, 0.9062], ["O", 0.9581, 0.2423, 0.8254], ["O", 0.2138, 0.1383, 0.8184], ["O", 0.4818, 0.0109, 0.7555], ["O", 0.5078, 0.9748, 0.6475], ["O", 0.1609, 0.8693, 0.9651], ["O", 0.6378, 0.15, 0.7039], ["Si", 0.5245, 0.6726, 0.8858], ["Ti", 0.3419, 0.0351, 0.9377], ["N", 0.1978, 0.5564, 0.7407], ["Ti", 0.1677, 0.225, 0.922], ["Ti", 0.935, 0.0211, 0.7546], ["O", 0.2952, 0.7375, 0.8421], ["O", 0.8414, 0.0744, 0.8718]]}, "structure_after_r2scan": {"lattice_angstrom": [[9.228, 5.328, 0.0], [-9.228, 5.328, 0.0], [0.0, 0.0, 44.821]], "sites_fractional": [["Si", 0.0008, 0.4958, 0.6113], ["Si", 0.1699, 0.8378, 0.6121], ["Si", 0.9951, 0.9967, 0.611], ["Si", 0.1646, 0.3313, 0.61], ["Si", 0.3364, 0.6674, 0.6113], ["Si", 0.332, 0.1666, 0.6113], ["Si", 0.4985, 0.4969, 0.612], ["Si", 0.6676, 0.8322, 0.6105], ["Si", 0.502, 0.9964, 0.6109], ["Si", 0.6651, 0.3292, 0.6108], ["Si", 0.8381, 0.6617, 0.6122], ["Si", 0.8359, 0.1674, 0.6107], ["C", 0.1674, 0.6673, 0.599], ["C", 0.3366, 0.0014, 0.5978], ["C", 0.1643, 0.164, 0.5974], ["C", 0.3331, 0.4991, 0.5977], ["C", 0.5009, 0.831, 0.5959], ["C", 0.4998, 0.3323, 0.5973], ["C", 0.6694, 0.6642, 0.5991], ["C", 0.8315, 0.9992, 0.5968], ["C", 0.6672, 0.1641, 0.5975], ["C", 0.834, 0.4958, 0.5975], ["C", 0.0007, 0.8318, 0.5979], ["C", 0.0007, 0.3324, 0.5957], ["Si", 0.1667, 0.6668, 0.5559], ["Si", 0.3341, 0.0005, 0.5555], ["Si", 0.166, 0.166, 0.5553], ["Si", 0.3333, 0.5, 0.5554], ["Si", 0.5001, 0.8329, 0.5547], ["Si", 0.4999, 0.3332, 0.5553], ["Si", 0.6672, 0.6659, 0.5559], ["Si", 0.8327, 0.0, 0.555], ["Si", 0.6667, 0.1659, 0.5553], ["Si", 0.8335, 0.4991, 0.5554], ["Si", 0.0, 0.8329, 0.5556], ["Si", 0.9999, 0.3331, 0.5546], ["C", 0.1667, 0.5, 0.5413], ["C", 0.3333, 0.8333, 0.5413], ["C", 0.1667, 1.0, 0.5413], ["C", 0.3333, 0.3333, 0.5413], ["C", 0.5, 0.6667, 0.5413], ["C", 0.5, 0.1667, 0.5413], ["C", 0.6667, 0.5, 0.5413], ["C", 0.8333, 0.8333, 0.5413], ["C", 0.6667, 1.0, 0.5413], ["C", 0.8333, 0.3333, 0.5413], ["C", 0.0, 0.6667, 0.5413], ["C", 0.0, 0.1667, 0.5413], ["Si", 0.1667, 0.5, 0.4991], ["Si", 0.3333, 0.8333, 0.4991], ["Si", 0.1667, 1.0, 0.4991], ["Si", 0.3333, 0.3333, 0.4991], ["Si", 0.5, 0.6667, 0.4991], ["Si", 0.5, 0.1667, 0.4991], ["Si", 0.6667, 0.5, 0.4991], ["Si", 0.8333, 0.8333, 0.4991], ["Si", 0.6667, 1.0, 0.4991], ["Si", 0.8333, 0.3333, 0.4991], ["Si", 0.0, 0.6667, 0.4991], ["Si", 0.0, 0.1667, 0.4991], ["C", 0.1667, 0.6667, 0.485], ["C", 0.3333, 0.0, 0.485], ["C", 0.1667, 0.1667, 0.485], ["C", 0.3333, 0.5, 0.485], ["C", 0.5, 0.8333, 0.485], ["C", 0.5, 0.3333, 0.485], ["C", 0.6667, 0.6667, 0.485], ["C", 0.8333, 0.0, 0.485], ["C", 0.6667, 0.1667, 0.485], ["C", 0.8333, 0.5, 0.485], ["C", 0.0, 0.8333, 0.485], ["C", 0.0, 0.3333, 0.485], ["Si", 0.1667, 0.6667, 0.4429], ["Si", 0.3333, 0.0, 0.4429], ["Si", 0.1667, 0.1667, 0.4429], ["Si", 0.3333, 0.5, 0.4429], ["Si", 0.5, 0.8333, 0.4429], ["Si", 0.5, 0.3333, 0.4429], ["Si", 0.6667, 0.6667, 0.4429], ["Si", 0.8333, 0.0, 0.4429], ["Si", 0.6667, 0.1667, 0.4429], ["Si", 0.8333, 0.5, 0.4429], ["Si", 0.0, 0.8333, 0.4429], ["Si", 0.0, 0.3333, 0.4429], ["C", 1.0, 0.5, 0.429], ["C", 0.1667, 0.8333, 0.429], ["C", 0.0, 0.0, 0.429], ["C", 0.1667, 0.3333, 0.429], ["C", 0.3333, 0.6667, 0.429], ["C", 0.3333, 0.1667, 0.429], ["C", 0.5, 0.5, 0.429], ["C", 0.6667, 0.8333, 0.429], ["C", 0.5, 1.0, 0.429], ["C", 0.6667, 0.3333, 0.429], ["C", 0.8333, 0.6667, 0.429], ["C", 0.8333, 0.1667, 0.429], ["Si", 1.0, 0.5, 0.3867], ["Si", 0.1667, 0.8333, 0.3867], ["Si", 0.0, 0.0, 0.3867], ["Si", 0.1667, 0.3333, 0.3867], ["Si", 0.3333, 0.6667, 0.3867], ["Si", 0.3333, 0.1667, 0.3867], ["Si", 0.5, 0.5, 0.3867], ["Si", 0.6667, 0.8333, 0.3867], ["Si", 0.5, 1.0, 0.3867], ["Si", 0.6667, 0.3333, 0.3867], ["Si", 0.8333, 0.6667, 0.3867], ["Si", 0.8333, 0.1667, 0.3867], ["C", 0.1667, 0.6667, 0.3726], ["C", 0.3333, 0.0, 0.3726], ["C", 0.1667, 0.1667, 0.3726], ["C", 0.3333, 0.5, 0.3726], ["C", 0.5, 0.8333, 0.3726], ["C", 0.5, 0.3333, 0.3726], ["C", 0.6667, 0.6667, 0.3726], ["C", 0.8333, 0.0, 0.3726], ["C", 0.6667, 0.1667, 0.3726], ["C", 0.8333, 0.5, 0.3726], ["C", 0.0, 0.8333, 0.3726], ["C", 0.0, 0.3333, 0.3726], ["H", 0.1667, 0.6667, 0.3488], ["H", 0.3333, 0.0, 0.3488], ["H", 0.1667, 0.1667, 0.3488], ["H", 0.3333, 0.5, 0.3488], ["H", 0.5, 0.8333, 0.3488], ["H", 0.5, 0.3333, 0.3488], ["H", 0.6667, 0.6667, 0.3488], ["H", 0.8333, 0.0, 0.3488], ["H", 0.6667, 0.1667, 0.3488], ["H", 0.8333, 0.5, 0.3488], ["H", 0.0, 0.8333, 0.3488], ["H", 0.0, 0.3333, 0.3488], ["Si", 0.9975, 0.4983, 0.9962], ["Si", 0.1644, 0.8388, 0.001], ["Si", 0.0043, 0.0084, 0.002], ["Si", 0.1693, 0.3371, 0.9996], ["Si", 0.3338, 0.665, 0.0018], ["Si", 0.3363, 0.17, 0.0022], ["Si", 0.4996, 0.5005, 0.0019], ["Si", 0.662, 0.8336, 0.0003], ["Si", 0.4915, 0.9945, 0.0001], ["Si", 0.6656, 0.3373, 0.9994], ["Si", 0.8354, 0.6749, 0.0001], ["Si", 0.8322, 0.1625, 0.9982], ["C", 0.1642, 0.667, 0.0118], ["C", 0.3319, 0.0013, 0.0153], ["C", 0.1704, 0.1727, 0.015], ["C", 0.3333, 0.5001, 0.0155], ["C", 0.497, 0.8332, 0.0152], ["C", 0.5018, 0.3361, 0.0152], ["C", 0.6658, 0.6679, 0.0138], ["C", 0.8323, 0.0001, 0.0143], ["C", 0.6649, 0.166, 0.0114], ["C", 0.8352, 0.5039, 0.0122], ["C", 0.0001, 0.838, 0.0154], ["C", 0.9977, 0.3327, 0.0119], ["Si", 0.1655, 0.6662, 0.0554], ["Si", 0.333, 0.9999, 0.0567], ["Si", 0.1675, 0.1681, 0.0566], ["Si", 0.3331, 0.4995, 0.0568], ["Si", 0.4995, 0.8334, 0.0566], ["Si", 0.5004, 0.3339, 0.0567], ["Si", 0.6666, 0.6669, 0.0562], ["Si", 0.8329, 0.9999, 0.0562], ["Si", 0.6664, 0.1663, 0.0552], ["Si", 0.8341, 0.5007, 0.0553], ["Si", 0.9999, 0.8341, 0.0567], ["Si", 0.9992, 0.333, 0.0552], ["C", 0.1667, 0.5, 0.0701], ["C", 0.3333, 0.8333, 0.0701], ["C", 0.1667, 1.0, 0.0701], ["C", 0.3333, 0.3333, 0.0701], ["C", 0.5, 0.6667, 0.0701], ["C", 0.5, 0.1667, 0.0701], ["C", 0.6667, 0.5, 0.0701], ["C", 0.8333, 0.8333, 0.0701], ["C", 0.6667, 1.0, 0.0701], ["C", 0.8333, 0.3333, 0.0701], ["C", 0.0, 0.6667, 0.0701], ["C", 0.0, 0.1667, 0.0701], ["Si", 0.1667, 0.5, 0.1124], ["Si", 0.3333, 0.8333, 0.1124], ["Si", 0.1667, 1.0, 0.1124], ["Si", 0.3333, 0.3333, 0.1124], ["Si", 0.5, 0.6667, 0.1124], ["Si", 0.5, 0.1667, 0.1124], ["Si", 0.6667, 0.5, 0.1124], ["Si", 0.8333, 0.8333, 0.1124], ["Si", 0.6667, 1.0, 0.1124], ["Si", 0.8333, 0.3333, 0.1124], ["Si", 0.0, 0.6667, 0.1124], ["Si", 0.0, 0.1667, 0.1124], ["C", 0.1667, 0.6667, 0.1264], ["C", 0.3333, 0.0, 0.1264], ["C", 0.1667, 0.1667, 0.1264], ["C", 0.3333, 0.5, 0.1264], ["C", 0.5, 0.8333, 0.1264], ["C", 0.5, 0.3333, 0.1264], ["C", 0.6667, 0.6667, 0.1264], ["C", 0.8333, 0.0, 0.1264], ["C", 0.6667, 0.1667, 0.1264], ["C", 0.8333, 0.5, 0.1264], ["C", 0.0, 0.8333, 0.1264], ["C", 0.0, 0.3333, 0.1264], ["Si", 0.1667, 0.6667, 0.1685], ["Si", 0.3333, 0.0, 0.1685], ["Si", 0.1667, 0.1667, 0.1685], ["Si", 0.3333, 0.5, 0.1685], ["Si", 0.5, 0.8333, 0.1685], ["Si", 0.5, 0.3333, 0.1685], ["Si", 0.6667, 0.6667, 0.1685], ["Si", 0.8333, 0.0, 0.1685], ["Si", 0.6667, 0.1667, 0.1685], ["Si", 0.8333, 0.5, 0.1685], ["Si", 0.0, 0.8333, 0.1685], ["Si", 0.0, 0.3333, 0.1685], ["C", 1.0, 0.5, 0.1825], ["C", 0.1667, 0.8333, 0.1825], ["C", 0.0, 0.0, 0.1825], ["C", 0.1667, 0.3333, 0.1825], ["C", 0.3333, 0.6667, 0.1825], ["C", 0.3333, 0.1667, 0.1825], ["C", 0.5, 0.5, 0.1825], ["C", 0.6667, 0.8333, 0.1825], ["C", 0.5, 1.0, 0.1825], ["C", 0.6667, 0.3333, 0.1825], ["C", 0.8333, 0.6667, 0.1825], ["C", 0.8333, 0.1667, 0.1825], ["Si", 1.0, 0.5, 0.2247], ["Si", 0.1667, 0.8333, 0.2247], ["Si", 0.0, 0.0, 0.2247], ["Si", 0.1667, 0.3333, 0.2247], ["Si", 0.3333, 0.6667, 0.2247], ["Si", 0.3333, 0.1667, 0.2247], ["Si", 0.5, 0.5, 0.2247], ["Si", 0.6667, 0.8333, 0.2247], ["Si", 0.5, 1.0, 0.2247], ["Si", 0.6667, 0.3333, 0.2247], ["Si", 0.8333, 0.6667, 0.2247], ["Si", 0.8333, 0.1667, 0.2247], ["C", 0.1667, 0.6667, 0.2388], ["C", 0.3333, 0.0, 0.2388], ["C", 0.1667, 0.1667, 0.2388], ["C", 0.3333, 0.5, 0.2388], ["C", 0.5, 0.8333, 0.2388], ["C", 0.5, 0.3333, 0.2388], ["C", 0.6667, 0.6667, 0.2388], ["C", 0.8333, 0.0, 0.2388], ["C", 0.6667, 0.1667, 0.2388], ["C", 0.8333, 0.5, 0.2388], ["C", 0.0, 0.8333, 0.2388], ["C", 0.0, 0.3333, 0.2388], ["H", 0.1667, 0.6667, 0.2626], ["H", 0.3333, 0.0, 0.2626], ["H", 0.1667, 0.1667, 0.2626], ["H", 0.3333, 0.5, 0.2626], ["H", 0.5, 0.8333, 0.2626], ["H", 0.5, 0.3333, 0.2626], ["H", 0.6667, 0.6667, 0.2626], ["H", 0.8333, 0.0, 0.2626], ["H", 0.6667, 0.1667, 0.2626], ["H", 0.8333, 0.5, 0.2626], ["H", 0.0, 0.8333, 0.2626], ["H", 0.0, 0.3333, 0.2626], ["O", 0.6289, 0.4558, 0.9063], ["O", 0.88, 0.0176, 0.7171], ["O", 0.4864, 0.1375, 0.8036], ["Ti", 0.1314, 0.3386, 0.7274], ["Si", 0.8173, 0.9085, 0.8852], ["Ti", 0.9972, 0.8593, 0.9422], ["N", 0.499, 0.6821, 0.7705], ["O", 0.708, 0.2679, 0.8404], ["Ti", 0.495, 0.9757, 0.7157], ["O", 0.0037, 0.4723, 0.6478], ["O", 0.5066, 0.7927, 0.8715], ["O", 0.0083, 0.4935, 0.8356], ["Si", 0.078, 0.5255, 0.7698], ["Si", 0.6191, 0.7932, 0.794], ["N", 0.2048, 0.5352, 0.7956], ["O", 0.3477, 0.6475, 0.9655], ["O", 0.6536, 0.8337, 0.6473], ["Ti", 0.8809, 0.3287, 0.8161], ["O", 0.3174, 0.398, 0.7589], ["O", 0.3549, 0.1754, 0.9658], ["O", 0.554, 0.8738, 0.8155], ["O", 0.6367, 0.9708, 0.9183], ["O", 0.801, 0.4826, 0.6984], ["N", 0.6475, 0.8452, 0.9628], ["Si", 0.0039, 0.3294, 0.6617], ["O", 0.9219, 0.3759, 0.7766], ["O", 0.1742, 0.0403, 0.9226], ["Si", 0.3541, 0.4981, 0.9452], ["Si", 0.1825, 0.5447, 0.8324], ["Si", 0.3845, 0.0388, 0.7762], ["O", 0.6582, 0.3173, 0.647], ["O", 0.9672, 0.987, 0.6466], ["O", 0.254, 0.3338, 0.7016], ["O", 0.8261, 0.7483, 0.696], ["N", 0.1937, 0.3551, 0.9614], ["O", 0.8348, 0.1416, 0.9609], ["Ti", 0.4748, 0.8171, 0.9362], ["Ti", 0.6537, 0.3088, 0.6871], ["Si", 0.0651, 0.8041, 0.7826], ["N", 0.1481, 0.158, 0.8666], ["O", 0.6544, 0.3498, 0.9633], ["O", 0.338, 0.3487, 0.921], ["Ti", 0.6977, 0.4117, 0.8739], ["O", 0.6932, 0.7277, 0.8185], ["Si", 0.7603, 0.9884, 0.942], ["N", 0.4236, 0.6289, 0.9181], ["O", 0.7762, 0.5722, 0.8512], ["O", 0.7663, 0.9279, 0.7784], ["O", 0.022, 0.0319, 0.9657], ["O", 0.3071, 0.852, 0.9159], ["N", 0.986, 0.7957, 0.8161], ["O", 0.5203, 0.8372, 0.6966], ["O", 0.3367, 0.1452, 0.7599], ["Ti", 0.9229, 0.9367, 0.6857], ["O", 0.0516, 0.71, 0.693], ["O", 0.4684, 0.0023, 0.8526], ["O", 0.3236, 0.9366, 0.7003], ["Ti", 0.0234, 0.2242, 0.8653], ["O", 0.8793, 0.9591, 0.9207], ["O", 0.4952, 0.3133, 0.6977], ["O", 0.1784, 0.8682, 0.8669], ["O", 0.8569, 0.6468, 0.6479], ["O", 0.2415, 0.8915, 0.7868], ["Ti", 0.9915, 0.4378, 0.9187], ["O", 0.0091, 0.8827, 0.759], ["Si", 0.5311, 0.1607, 0.838], ["Ti", 0.1083, 0.9636, 0.8431], ["Ti", 0.52, 0.3382, 0.9364], ["Si", 0.5089, 0.83, 0.661], ["O", 0.86, 0.1885, 0.6472], ["O", 0.4734, 0.5199, 0.8655], ["O", 0.3229, 0.1768, 0.6476], ["O", 0.1965, 0.4234, 0.8534], ["Ti", 0.3709, 0.3285, 0.673], ["Ti", 0.2533, 0.2301, 0.7805], ["O", 0.1173, 0.5973, 0.8973], ["O", 0.0696, 0.1825, 0.7604], ["O", 0.4817, 0.4829, 0.6485], ["O", 0.8329, 0.3859, 0.8971], ["Si", 0.1565, 0.7672, 0.8956], ["O", 0.1487, 0.3308, 0.647], ["O", 0.9053, 0.8617, 0.861], ["O", 0.3542, 0.3549, 0.8135], ["O", 0.6902, 0.7457, 0.892], ["O", 0.4908, 0.2685, 0.8571], ["O", 0.1052, 0.9767, 0.6938], ["O", 0.452, 0.9634, 0.9641], ["O", 0.475, 0.1688, 0.9176], ["Si", 0.3309, 0.5564, 0.7678], ["O", 0.0006, 0.3201, 0.6972], ["O", 0.0305, 0.6484, 0.7696], ["O", 0.489, 0.4917, 0.9644], ["O", 0.3633, 0.6884, 0.6478], ["O", 0.1836, 0.8622, 0.6479], ["Si", 0.4517, 0.8462, 0.8437], ["O", 0.8548, 0.7125, 0.9642], ["Ti", 0.3358, 0.3403, 0.8517], ["Si", 0.828, 0.7267, 0.8342], ["Si", 0.1709, 0.8742, 0.6836], ["O", 0.992, 0.4861, 0.9592], ["O", 0.0141, 0.7571, 0.9123], ["Si", 0.8826, 0.6409, 0.6838], ["O", 0.0426, 0.2908, 0.9088], ["O", 0.9538, 0.2206, 0.8255], ["O", 0.1845, 0.0818, 0.8122], ["O", 0.4798, 0.9941, 0.7556], ["O", 0.5077, 0.9738, 0.6473], ["O", 0.1563, 0.8642, 0.9647], ["O", 0.6397, 0.1478, 0.7041], ["Si", 0.5162, 0.6586, 0.8858], ["Ti", 0.3304, 0.022, 0.9373], ["N", 0.1872, 0.5261, 0.7413], ["Ti", 0.1482, 0.2093, 0.9307], ["Ti", 0.9213, 0.9908, 0.7548], ["O", 0.2845, 0.7137, 0.8418], ["O", 0.8372, 0.0558, 0.8721]]}, "definitions": "The barrier for holes is the channel's valence edge less the insulator's, and that for electrons is the insulator's conduction edge less the channel's. By our own rule, the glass's valence edge passes over one filled level for every 20 anions, which in oxides usually puts it 0.2 to 0.7 eV under the highest, and with nitrogen can put it further. Its conduction edge passes over up to as many empty levels that are spread over fewer than ten atoms.", "run_times": ["r²SCAN and HSE06 on the channel's crystal (8 atoms): 8 s on 16 vCPUs (Intel Xeon).", "melt, quench and vibrations of the glass with PET-MAD, 6 runs (110 atoms): 1,489 to 2,947 s each on 4 vCPUs (AMD EPYC).", "r²SCAN relaxation of the glass in the DFT code, 6 runs (110 atoms): 223 to 643 s each on 16 vCPUs (Intel Xeon).", "levels of the glass in the DFT code, once with HSE06 and twice with dielectric-dependent PBE0, 6 runs (110 atoms): 568 to 1,059 s each on 16 vCPUs (Intel Xeon).", "melt and quench of the insulator on the channel with PET-MAD, 10 runs (284 atoms): 925 to 2,142 s each on 16 vCPUs (AMD EPYC, Intel Xeon).", "r²SCAN relaxation of the stack in the DFT code, 10 runs (380 atoms): 222 to 560 s each on 16 vCPUs (Intel Xeon)."]}